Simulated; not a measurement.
{"material": "amorphous Cu₇₂Nb₂₈", "family": "amorphous metals", "design": {"base": "Cu", "second": "Nb", "second_percent": 28, "third": null, "third_percent": 0, "fourth": null, "fourth_percent": 0}, "nominal_atomic_percent": {"Cu": 72.0, "Nb": 28.0}, "method": "One cell of this glass, which learned potentials quenched from the melt and DFT then relaxed. One cell's values scatter about the glass's. So fast a quench leaves more disorder than a real glass has, and the composition may really crystallise or unmix. VASP then calculated the cells in r²SCAN at one k-point, without spin. A cell counts as relaxed if no force is over 0.15 eV/Å. For the moduli, our DFT code relaxed the atoms of this cell further, to a tolerance of 0.01 eV/Å, in r²SCAN at one k-point, at VASP's volume and with spin treated as in VASP. Atoms moved by up to 0.18 Å, so the moduli are of a slightly different structure from the other values'. Our DFT code then relaxed the atoms again under each of six strains, at ±1%. A cell gives no moduli if an atom then moves by over 0.15 Å. One k-point is coarse for a metal, so a finer mesh could move the moduli either way. The moduli are Voigt's averages, an upper bound. Neighbours are counted within the mean of their solid-angle shells, and their means are over the atoms. The mean bond length averages each kind of bond's median. The formation energy is from the elements' crystals and molecules, whose runs had their own cutoff and k-meshes, with no correction.", "check_against_measurements": {"summary": "Against measurements on amorphous metals, this method's mean error, and its root-mean-square error in a change, were: density 3% high and 9% (31 cases); Young's modulus 9% low and 17% (58 cases, and 2 with no value). Over amorphous materials of all sorts, they were 1% high and 2% for 50 bond lengths, and 1% high and 13% for 53 coordination numbers. No formation energy or thermal conductivity was compared. Magnetisations were compared almost only for alloys rich in Fe, Co and Ni. The spins start parallel, so a dilute alloy can keep a moment here and really be no ferromagnet, as Co₄₅Y₅₅ did, with 0.12 T. Moduli for which DFT relaxed the atoms under strain, as here, weren't compared with measurements. In those that were, a learned potential proposed how the atoms shift, which relaxes them less fully, and so gives stiffer values. So this record's method is probably further below measured moduli, on average, than that comparison shows.", "properties": {"density": {"bar": "missed, with an error in a change of 9%, against a bar of 5.5% and 80% for predicting no change", "least_change_taken_as_resolved": "10%"}, "Young's modulus": {"bar": "unchecked", "least_change_taken_as_resolved": "22%"}}}, "caution": "Some of these results are doubtful; see the notes after them.", "atoms_in_the_cell": {"Cu": 72, "Nb": 28}, "density_g_per_cm3": 8.73, "youngs_modulus_gpa": 84.638, "mean_coordination": 12.2, "mean_bond_length_angstrom": 2.676, "formation_energy_ev_per_atom": 0.138, "bulk_modulus_gpa": 158.656, "shear_modulus_gpa": 29.99, "failures": [], "structure_from_the_learned_potential": {"cubic_cell_side_angstrom": 11.086, "positions_angstrom": {"Cu": [[2.635, 9.983, 0.736], [8.9, 6.875, 5.653], [5.114, 6.599, 9.26], [1.941, 7.672, 0.693], [4.688, 7.132, 0.981], [10.104, 2.348, 3.398], [1.057, 2.645, 2.331], [8.08, 8.961, 4.339], [3.901, 8.23, 5.786], [8.462, 3.994, 2.443], [6.43, 7.435, 5.354], [6.562, 5.633, 1.855], [10.675, 0.588, 10.513], [4.883, 2.512, 11.021], [3.083, 5.967, 10.514], [0.011, 6.412, 4.361], [0.088, 8.06, 6.352], [9.469, 7.529, 7.961], [3.402, 2.551, 2.269], [5.482, 8.212, 7.559], [10.737, 4.811, 2.567], [0.03, 6.109, 0.081], [1.5, 10.266, 9.68], [8.926, 5.801, 0.948], [8.196, 4.329, 6.771], [0.39, 3.464, 5.036], [9.117, 9.256, 2.028], [9.767, 1.469, 5.672], [4.002, 4.842, 1.819], [10.417, 8.748, 4.125], [2.457, 0.344, 2.831], [9.44, 4.563, 4.694], [0.046, 9.327, 0.338], [7.597, 8.411, 9.191], [2.333, 6.201, 5.33], [5.681, 9.601, 4.781], [9.412, 7.749, 10.617], [1.123, 9.292, 2.529], [1.775, 1.111, 0.522], [7.972, 1.796, 7.27], [1.964, 6.912, 2.923], [7.917, 10.794, 8.532], [2.033, 4.515, 3.601], [6.043, 1.929, 8.893], [7.168, 6.328, 10.436], [9.712, 10.063, 6.194], [1.78, 8.559, 4.759], [6.446, 7.993, 2.793], [2.621, 3.315, 0.032], [4.451, 0.551, 1.456], [7.205, 8.449, 0.562], [9.251, 0.024, 3.692], [2.429, 2.09, 4.563], [3.489, 9.62, 7.956], [3.499, 8.441, 10.057], [1.674, 5.051, 1.296], [3.206, 10.524, 5.312], [8.784, 10.176, 10.881], [7.643, 8.98, 6.808], [5.265, 4.891, 10.956], [6.618, 4.455, 8.697], [5.643, 9.648, 9.443], [10.163, 9.589, 8.971], [11.067, 0.315, 1.942], [8.692, 6.752, 3.188], [7.299, 6.497, 7.568], [0.969, 1.621, 6.516], [10.743, 7.392, 2.001], [5.066, 9.467, 0.688], [7.546, 0.02, 5.468], [10.25, 0.634, 7.987], [8.758, 1.843, 9.629]], "Nb": [[3.844, 0.459, 9.821], [7.54, 3.619, 11.041], [5.792, 3.038, 6.536], [1.175, 4.679, 9.299], [8.708, 1.423, 1.398], [1.547, 1.902, 9.095], [5.581, 10.967, 7.102], [2.375, 3.929, 6.706], [0.645, 11.073, 4.572], [7.584, 2.361, 4.404], [9.311, 5.179, 9.32], [3.839, 9.196, 2.991], [6.108, 2.706, 2.141], [11.045, 5.607, 6.911], [4.954, 1.072, 4.219], [4.838, 5.702, 6.641], [4.431, 6.6, 3.707], [3.999, 3.854, 8.857], [6.774, 10.782, 2.605], [0.799, 7.599, 9.177], [4.49, 3.907, 4.364], [2.762, 6.825, 7.832], [3.558, 1.44, 7.082], [10.552, 3.313, 0.168], [1.21, 10.174, 7.131], [6.91, 5.095, 4.459], [10.396, 3.174, 7.77], [6.636, 0.513, 10.976]]}}, "structure_relaxed_by_dft": {"cubic_cell_side_angstrom": 11.093, "positions_angstrom": {"Cu": [[2.663, 9.941, 0.736], [8.948, 6.976, 5.608], [5.179, 6.734, 9.231], [1.951, 7.643, 0.683], [4.736, 7.103, 0.972], [10.151, 2.323, 3.546], [1.004, 2.649, 2.239], [8.041, 8.932, 4.251], [3.867, 8.111, 5.672], [8.486, 3.929, 2.524], [6.357, 7.441, 5.2], [6.533, 5.442, 1.969], [10.809, 0.633, 10.539], [4.919, 2.612, 0.025], [3.135, 6.012, 10.472], [11.069, 6.385, 4.377], [0.262, 8.03, 6.439], [9.468, 7.719, 7.896], [3.391, 2.471, 2.258], [5.437, 8.25, 7.439], [10.764, 4.779, 2.557], [11.07, 6.103, 0.155], [1.61, 10.285, 9.673], [8.918, 5.752, 1.021], [8.19, 4.262, 6.883], [0.502, 3.77, 4.966], [9.151, 9.328, 1.988], [9.687, 1.343, 5.737], [4.067, 4.685, 1.697], [10.397, 8.734, 4.163], [2.495, 0.255, 2.866], [9.415, 4.533, 4.774], [0.104, 9.362, 0.318], [7.532, 8.272, 9.16], [2.264, 6.133, 5.297], [5.671, 9.63, 4.839], [9.38, 7.826, 10.73], [1.142, 9.27, 2.522], [1.856, 1.047, 0.54], [7.931, 1.745, 7.322], [1.941, 6.901, 2.921], [7.927, 10.674, 8.502], [2.187, 4.497, 3.456], [6.26, 2.172, 9.078], [7.125, 6.471, 10.716], [9.744, 9.93, 6.3], [1.742, 8.543, 4.715], [6.471, 7.895, 2.689], [2.593, 3.245, 0.027], [4.446, 0.525, 1.441], [7.201, 8.744, 0.501], [9.254, 11.074, 3.703], [2.337, 2.123, 4.488], [3.526, 9.679, 7.882], [3.459, 8.478, 9.976], [1.727, 5.072, 1.207], [3.221, 10.402, 5.283], [8.879, 10.291, 10.836], [7.571, 8.961, 6.733], [5.338, 4.956, 10.889], [6.626, 4.685, 8.762], [5.652, 9.679, 9.354], [10.308, 9.643, 9.008], [11.086, 0.301, 1.957], [8.676, 6.659, 3.223], [7.32, 6.529, 7.368], [0.81, 1.839, 6.433], [10.709, 7.423, 2.035], [5.009, 9.467, 0.578], [7.583, 11.045, 5.46], [10.236, 0.65, 8.013], [8.767, 1.62, 9.748]], "Nb": [[3.911, 0.639, 9.776], [7.653, 3.652, 11.004], [5.657, 3.064, 6.747], [1.164, 4.736, 9.358], [8.708, 1.367, 1.476], [1.58, 1.927, 9.035], [5.575, 0.105, 7.086], [2.398, 3.949, 6.755], [0.649, 11.062, 4.602], [7.486, 2.344, 4.545], [9.269, 5.443, 9.357], [3.92, 9.055, 2.95], [6.193, 2.578, 2.219], [10.949, 5.582, 6.963], [4.896, 1.045, 4.253], [4.814, 5.702, 6.639], [4.423, 6.407, 3.63], [3.973, 3.897, 8.913], [6.725, 10.679, 2.555], [0.744, 7.552, 9.227], [4.549, 3.787, 4.348], [2.713, 6.816, 7.83], [3.423, 1.403, 6.924], [10.5, 3.36, 0.123], [1.228, 10.382, 7.124], [6.911, 5.038, 4.608], [10.325, 3.21, 8.004], [6.619, 0.515, 10.994]]}}, "notes_on_the_results": {"known_limit": "A later test found that the cells of amorphous Cu₇₂Nb₂₈ have partly unmixed. On average, Cu is 86% of the atoms in a cell's richer half and 56% in the other, where a random mix would give about 80% and 64%. The means over the cells may therefore depend on their size, and needn't be a uniform film's."}, "run_times": ["tight r²SCAN relaxation in our DFT code, 6 runs (100 atoms): 35 to 88 s each on 16 vCPUs (AMD EPYC, Intel Xeon).", "r²SCAN relaxations in our DFT code at a strain of each sign, 27 runs (100 atoms): 57 to 244 s each on 16 vCPUs (AMD EPYC, Intel Xeon)."]}